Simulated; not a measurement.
{"formula": "YAg2ScSe4", "space_group": "P2/m", "property": "Bader charges", "method": {"name": "r²SCAN, with Bader's analysis of the density", "program": "our DFT code", "known_error": "In our tests on over 100 crystals, our DFT code's and VASP's mean charges of an element differed by 0.01 e in the median, and by about 0.3 e at most, in perchlorates, where our DFT code's match a calculation with all the electrons."}, "notes": ["A Bader charge is not an oxidation state: in a salt it's usually smaller, and in an alloy it also counts how the atoms share the space.", "Our own script averages the atoms' charges, and gives any maximum of the density on a bond between two like atoms of a non-metal or metalloid to those atoms.", "The remaining notes are on the crystal's structure and ground state.", "r²SCAN puts Cu's and Ag's filled d levels too high, so such a compound's gap is typically 0.6 to 1.1 eV too narrow, and can close."], "structure": {"cell": {"a": 6.958, "b": 4.046, "c": 7.006, "beta": 110.24}, "sites": [["Ag", "1a", 0, 0, 0], ["Ag", "1f", 0, 0.5, 0.5], ["Y", "1e", 0.5, 0.5, 0], ["Sc", "1g", 0.5, 0, 0.5], ["Se", "2m", 0.2606, 0, 0.7401], ["Se", "2n", 0.2645, 0.5, 0.2625]], "relaxed_in": "r²SCAN", "starting_structure": "a calculated one from the Alexandria database"}, "values": {"mean_charges_e": {"Ag": 0.45, "Y": 1.95, "Sc": 1.82, "Se": -1.17}, "mean_basin_volumes_Å3": {"Ag": 19.7, "Y": 14.9, "Sc": 11.2, "Se": 29.9}}, "ground_state": {"method": "r²SCAN", "program": "our DFT code", "energy_above_hull_meV_per_atom": 49, "magnetic_order": "none"}, "run_times": {"this_property": ["Our DFT code, r²SCAN single point with Bader charges (8 atoms, 224 k-points): 23 s on 4 vCPUs (AMD EPYC)."]}}